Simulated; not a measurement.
{"formula": "Cu8Ge2Si", "space_group": "Immm", "property": "relaxed structure and formation energy", "method": {"name": "r²SCAN", "program": "dft", "known_error": "On alloys and other crystals with few anions or none in our tests, it missed measured formation enthalpies by 0.05 eV per atom and volumes by 1.5% on average. Its competing phases and elements may have used any of our builds. Put on one zero, their energies agreed within 0.13 meV per atom in nine of ten, but about one magnetic run in fifty ended in another state."}, "notes": ["A learned potential took the relaxation's first steps, and DFT finished it. No distortion of lower symmetry was looked for, except any that an order of spins or orbitals brings, so the crystal may be unstable against one.", "The hull is built from a list of measured and predicted phases of these elements, in the same method. Most of those were relaxed by a learned potential and then loosely by DFT, which in a few left the potential's cell as it was.", "In our tests the cohesive energies of 22 transition metals missed by 0.4 eV per atom on average, and a compound carries its elements' errors in proportion.", "The states at the Fermi level are averaged over about 0.1 eV.", "A label such as Cu1 counts that element's sites, in the structure's order.", "The formation energy is relative to fcc Cu, diamond Ge and diamond Si.", "Our list of phases has no other structure of this formula, so none was compared."], "values": {"formation_energy_eV_per_atom": 0.026, "energy_above_hull_meV_per_atom": 63, "cohesive_energy_eV_per_atom": 3.94, "band_gap_eV": 0.0, "states_at_fermi_level_per_eV_per_atom": 0.21, "unenhanced_sommerfeld_coefficient_mJ_per_K2_per_mol_of_atoms": 0.49, "density_g_per_cm3": 8.12, "volume_Å3_per_atom": 12.67, "magnetic_order": "none", "dimensions_of_bonding": 3, "is_polar": false, "nearest_neighbours_Å": {"Cu–Si": 2.36, "Cu–Ge": 2.45, "Cu–Cu": 2.54}, "neighbours": {"Cu1": "2 Ge at 2.52 Å, 7 Cu (2 at 2.54, 4 at 2.61 and 1 at 2.87 Å) and 2 Si at 2.54 Å", "Cu2": "8 Cu (2 at 2.54, 2 at 2.56 and 4 at 2.58 Å), 2 Ge at 2.66 Å and 2 Si at 2.79 Å", "Cu3": "1 Si at 2.36 Å, 3 Ge (2 at 2.45 and 1 at 2.62 Å) and 6 Cu at 2.56 to 2.78 Å", "Ge": "10 Cu at 2.45 to 2.66 Å", "Si": "12 Cu (4 at 2.36, 4 at 2.54 and 4 at 2.79 Å) [cuboctahedron]"}, "shortest_distances_of_other_pairs_Å": {"Ge–Si": 3.75, "Ge–Ge": 3.96, "Si–Si": 3.96}, "lowest_mixture_of_other_formulas": [{"formula": "Cu4Si", "space_group": "P2_13", "share_of_atoms": 0.455, "formation_energy_eV_per_atom": -0.081, "structure_is_from": "our own calculations"}, {"formula": "Cu", "share_of_atoms": 0.364}, {"formula": "Ge", "share_of_atoms": 0.182}], "energy_above_that_mixture_meV_per_atom": 63}, "structure": {"cell": {"a": 3.955, "b": 6.05, "c": 11.648}, "sites": [["Cu", "4g", 0, 0.2631, 0], ["Cu", "4i", 0, 0, 0.1694], ["Cu", "8l", 0, 0.2301, 0.3537], ["Ge", "4j", 0.5, 0, 0.3218], ["Si", "2b", 0, 0.5, 0.5]], "relaxed_in": "r²SCAN", "before_relaxation": {"source": "a calculated one from the Alexandria database", "space_group": "Immm", "cell": {"a": 4.036, "b": 6.038, "c": 11.843}, "sites": [["Cu", "4g", 0, 0.2641, 0], ["Cu", "4i", 0, 0, 0.1704], ["Cu", "8l", 0, 0.2257, 0.3575], ["Ge", "4j", 0.5, 0, 0.3189], ["Si", "2b", 0, 0.5, 0.5]]}}, "notes_on_the_results": {"notes": ["No lower state came from starting with parallel spins."]}, "run_times": {"relaxation_and_ground_state": ["The learned potential PET-MAD, first guess at the structure, which DFT may not use (11 atoms): 10 s on 4 vCPUs (AMD EPYC).", "r²SCAN single point, 5 runs (11 atoms): from 7 s (243 k-points, light settings) to 24 s (648 k-points) on 4 vCPUs, summing to 74 s.", "r²SCAN relaxation, 2 runs (11 atoms, 4 steps): 11 s (300 k-points) and 18 s (648 k-points) on 16 vCPUs (AMD EPYC).", "r²SCAN single point with band energies (11 atoms, 320 k-points, bands at 249 k-points): 13 s on 16 vCPUs (AMD EPYC).", "Together these used 17 vCPU-minutes."]}}